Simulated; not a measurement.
{"material": "amorphous Ba₀.₉Al₀.₁O₁.₀₅ on 3C-SiC", "family": "amorphous insulators on silicon, germanium and other cubic channels", "design": {"channel": "3C-SiC", "host": "Ba", "guest": "Al", "share": 0.1, "nitrogen": 0}, "what": "one cell of amorphous Ba₀.₉Al₀.₁O₁.₀₅", "formula": "Al4Ba40O46", "method": "Quenched from the melt with the learned potential PET-MAD, which also gave the vibrations, and relaxed with its cell in r²SCAN (our DFT code). The gap with vibrations is from one snapshot, so its difference from the gap at rest is noisy. A gap is at Γ. It passes over one filled level for every 20 anions, and up to as many empty ones that are spread over fewer than ten atoms. Our DFT code is version 0.2.0, and VASP is version 6.6.1, in our patched build r10. PET-MAD gives forces in two ways, as the gradient of its energy and by a quicker direct prediction, which needn't agree with it. This cell was quenched with the gradient, and the glasses in the method's own check against measurements with the direct forces. The optical permittivity is from r²SCAN in VASP.", "check_against_measurements": {"summary": "This method failed its check, against internal photoemission from one group on 12 channels and photoemission from seven groups on silicon. Between channels, a change in the insulator's conduction edge over the channel's valence edge was 0.68 eV off (root mean square), where 0.5 was allowed and predicting no change gives 0.70. A change of insulator was 0.69 eV off for electrons, against 0.64, and 0.87 for holes, against 0.92. Without silica, both were about twice as far off as predicting no change. Against internal photoemission, the conduction edges of insulators other than silica lay 0.5 eV too low on silicon, on average, and 0.5 eV too high on germanium. Barriers for holes were 0.7 eV too high on average, and Al₂O₃'s and HfO₂'s on silicon 0.9 to 2.3 eV too high. Nine of the alloy channels weren't compared, SiGe among them. The channel's gap, which the barrier for electrons subtracts, is unchecked, as are the density, the permittivity and the bonds.", "properties": {}}, "caveats": ["By our own rule, a cell is partly crystallised if its cations' strongest Bragg peak is over half a perfect crystal's. Glassy ones have 0.15 to 0.4 of it, and some lie between.", "The hybrid's gaps of these glasses can miss those of real films by about 2 eV either way. Silica's is 9.9 eV against a measured 8.9 (Afanas'ev and Stesmans, 2000)."], "quench_ps": 13.8, "partly_crystallised": false, "density_g_cm3": 5.249, "optical_permittivity_zz": 3.619, "gap_ev": {"r2scan": 2.509, "hse06": 3.405, "dielectric_dependent_pbe0": 4.337, "dielectric_dependent_pbe0_with_vibrations": 4.209}, "cations": {"Al": {"anions_around": 4.0, "median_bond_angstrom": 1.782}, "Ba": {"anions_around": 5.0, "median_bond_angstrom": 2.667}}, "largest_force_left_ev_angstrom": 0.06, "structure_from_learned_potential": {"lattice_angstrom": [[12.773, 0.0, 0.0], [0.0, 12.773, 0.0], [0.0, 0.0, 12.773]], "sites_fractional": [["Ba", 0.4818, 0.883, 0.9835], ["Ba", 0.7861, 0.5793, 0.7166], ["O", 0.9622, 0.0175, 0.706], ["O", 0.0328, 0.1174, 0.8949], ["Ba", 0.0702, 0.2788, 0.0376], ["Ba", 0.1772, 0.1909, 0.7772], ["Ba", 0.0851, 0.4894, 0.7755], ["O", 0.343, 0.6333, 0.3106], ["Ba", 0.4537, 0.5585, 0.4881], ["Ba", 0.2619, 0.7288, 0.1343], ["O", 0.1365, 0.4643, 0.3978], ["O", 0.5144, 0.2436, 0.6759], ["Ba", 0.9014, 0.7602, 0.5533], ["Ba", 0.6127, 0.3182, 0.2677], ["O", 0.93, 0.9183, 0.9129], ["O", 0.4988, 0.9717, 0.5108], ["O", 0.6293, 0.5027, 0.0578], ["Al", 0.5445, 0.3967, 0.0362], ["O", 0.9615, 0.9475, 0.4913], ["O", 0.7277, 0.6616, 0.5432], ["Ba", 0.2734, 0.0205, 0.227], ["O", 0.2518, 0.1333, 0.6028], ["O", 0.759, 0.3825, 0.7476], ["O", 0.4127, 0.6809, 0.9962], ["O", 0.4905, 0.406, 0.9085], ["O", 0.2142, 0.1378, 0.0765], ["O", 0.1576, 0.895, 0.1309], ["O", 0.4178, 0.8927, 0.1833], ["Ba", 0.4104, 0.9994, 0.7075], ["O", 0.9494, 0.6197, 0.1037], ["Ba", 0.7482, 0.1273, 0.066], ["Ba", 0.9996, 0.5128, 0.2823], ["Ba", 0.5243, 0.6203, 0.1856], ["Ba", 0.589, 0.8013, 0.5955], ["O", 0.6074, 0.2728, 0.0436], ["Al", 0.9327, 0.0383, 0.8415], ["O", 0.3859, 0.7343, 0.5587], ["O", 0.7554, 0.6772, 0.89], ["O", 0.3496, 0.3811, 0.488], ["Ba", 0.3816, 0.841, 0.3979], ["O", 0.6021, 0.5056, 0.3514], ["Ba", 0.8921, 0.2401, 0.7063], ["Ba", 0.6615, 0.0827, 0.4833], ["O", 0.6788, 0.7401, 0.2274], ["O", 0.218, 0.8798, 0.759], ["O", 0.3815, 0.0481, 0.8972], ["Ba", 0.561, 0.6072, 0.8755], ["Ba", 0.1477, 0.9681, 0.5792], ["O", 0.148, 0.5072, 0.1377], ["O", 0.0071, 0.4578, 0.9654], ["O", 0.0688, 0.3187, 0.678], ["O", 0.8085, 0.1017, 0.8524], ["O", 0.9745, 0.6503, 0.7013], ["Ba", 0.7303, 0.8951, 0.8328], ["O", 0.5275, 0.5358, 0.6837], ["Al", 0.0601, 0.5619, 0.0409], ["Ba", 0.2982, 0.4462, 0.2825], ["O", 0.2433, 0.5544, 0.6807], ["Ba", 0.8832, 0.1054, 0.3266], ["Ba", 0.035, 0.8458, 0.3132], ["Ba", 0.3762, 0.2184, 0.9968], ["Ba", 0.6296, 0.2564, 0.8321], ["O", 0.4394, 0.4022, 0.129], ["Ba", 0.3812, 0.4025, 0.7209], ["Ba", 0.6391, 0.3931, 0.5779], ["O", 0.2036, 0.914, 0.3925], ["O", 0.7723, 0.9232, 0.6172], ["Ba", 0.8161, 0.7876, 0.0863], ["Ba", 0.4215, 0.1965, 0.5086], ["O", 0.9256, 0.1952, 0.1511], ["Ba", 0.1605, 0.3079, 0.5102], ["O", 0.6973, 0.1129, 0.2749], ["Ba", 0.0468, 0.7709, 0.8347], ["O", 0.5997, 0.2618, 0.446], ["O", 0.6666, 0.9358, 0.0323], ["O", 0.8467, 0.1317, 0.5464], ["O", 0.8827, 0.937, 0.2115], ["Ba", 0.6202, 0.9293, 0.2296], ["Ba", 0.0044, 0.0186, 0.0834], ["Ba", 0.8149, 0.5098, 0.9892], ["Ba", 0.1785, 0.623, 0.5012], ["O", 0.1394, 0.6418, 0.96], ["Al", 0.8821, 0.0053, 0.591], ["Ba", 0.7528, 0.6213, 0.3582], ["O", 0.2496, 0.337, 0.8854], ["O", 0.5299, 0.84, 0.7809], ["Ba", 0.2093, 0.9749, 0.9403], ["Ba", 0.3027, 0.4987, 0.9861], ["O", 0.9936, 0.6707, 0.3957], ["Ba", 0.3375, 0.7165, 0.7445]]}, "structure_after_r2scan": {"lattice_angstrom": [[13.413, 0.335, 0.158], [0.335, 12.223, -0.492], [0.158, -0.492, 12.258]], "sites_fractional": [["Ba", 0.4931, 0.8749, 0.9915], ["Ba", 0.8476, 0.5677, 0.7057], ["O", 0.9258, 0.0033, 0.7254], ["O", 0.0387, 0.1206, 0.8923], ["Ba", 0.0876, 0.291, 0.0423], ["Ba", 0.188, 0.1871, 0.7618], ["Ba", 0.1353, 0.4766, 0.7444], ["O", 0.3447, 0.636, 0.3069], ["Ba", 0.4234, 0.5587, 0.4891], ["Ba", 0.2716, 0.747, 0.1413], ["O", 0.1314, 0.464, 0.387], ["O", 0.5113, 0.1695, 0.7218], ["Ba", 0.8946, 0.7695, 0.5441], ["Ba", 0.5537, 0.3158, 0.2914], ["O", 0.9258, 0.9351, 0.949], ["O", 0.494, 0.9917, 0.4631], ["O", 0.6442, 0.4972, 0.0612], ["Al", 0.5554, 0.3977, 0.0347], ["O", 0.9313, 0.9743, 0.4934], ["O", 0.7557, 0.6299, 0.5392], ["Ba", 0.2891, 0.0693, 0.2021], ["O", 0.2686, 0.0634, 0.6088], ["O", 0.7753, 0.4089, 0.7886], ["O", 0.4156, 0.6804, 0.9836], ["O", 0.5124, 0.4068, 0.8987], ["O", 0.2384, 0.1717, 0.0431], ["O", 0.1572, 0.9253, 0.1534], ["O", 0.4087, 0.8909, 0.1983], ["Ba", 0.4308, 0.9791, 0.697], ["O", 0.9678, 0.6295, 0.0836], ["Ba", 0.7367, 0.118, 0.0934], ["Ba", 0.9992, 0.5041, 0.2616], ["Ba", 0.5194, 0.6283, 0.194], ["Ba", 0.6001, 0.763, 0.5915], ["O", 0.5973, 0.258, 0.0402], ["Al", 0.929, 0.047, 0.8676], ["O", 0.4095, 0.7584, 0.5703], ["O", 0.7901, 0.6858, 0.8756], ["O", 0.2852, 0.2381, 0.3388], ["Ba", 0.3439, 0.8515, 0.414], ["O", 0.5965, 0.5079, 0.3653], ["Ba", 0.9167, 0.26, 0.7427], ["Ba", 0.6262, 0.118, 0.5436], ["O", 0.6709, 0.7565, 0.2442], ["O", 0.1804, 0.8479, 0.7704], ["O", 0.3762, 0.0045, 0.8966], ["Ba", 0.5909, 0.6063, 0.8626], ["Ba", 0.1123, 0.952, 0.6119], ["O", 0.148, 0.488, 0.1123], ["O", 0.0196, 0.4521, 0.9259], ["O", 0.0793, 0.296, 0.6429], ["O", 0.8219, 0.1368, 0.8966], ["O", 0.0145, 0.6492, 0.6669], ["Ba", 0.7374, 0.8919, 0.8334], ["O", 0.5488, 0.5532, 0.664], ["Al", 0.0724, 0.557, 0.0156], ["Ba", 0.2822, 0.4322, 0.2544], ["O", 0.2897, 0.5439, 0.6492], ["Ba", 0.8571, 0.1325, 0.3687], ["Ba", 0.0219, 0.8511, 0.3096], ["Ba", 0.4068, 0.2063, 0.9437], ["Ba", 0.6633, 0.2494, 0.8312], ["O", 0.4491, 0.4218, 0.1255], ["Ba", 0.4337, 0.3824, 0.7053], ["Ba", 0.664, 0.4369, 0.5487], ["O", 0.1535, 0.8272, 0.446], ["O", 0.7473, 0.9366, 0.6161], ["Ba", 0.8151, 0.8095, 0.0994], ["Ba", 0.3798, 0.1704, 0.4936], ["O", 0.9945, 0.2423, 0.2472], ["Ba", 0.1088, 0.2735, 0.4274], ["O", 0.6737, 0.1515, 0.3172], ["Ba", 0.0295, 0.7608, 0.8526], ["O", 0.5131, 0.3204, 0.5035], ["O", 0.6684, 0.9413, 0.0392], ["O", 0.8114, 0.1595, 0.595], ["O", 0.8746, 0.979, 0.2161], ["Ba", 0.5887, 0.9454, 0.2758], ["Ba", 0.0083, 0.0527, 0.1155], ["Ba", 0.8256, 0.5105, 0.9801], ["Ba", 0.1536, 0.6352, 0.5117], ["O", 0.1573, 0.6302, 0.9409], ["Al", 0.8513, 0.0206, 0.6081], ["Ba", 0.7539, 0.6095, 0.33], ["O", 0.2831, 0.3426, 0.8323], ["O", 0.5631, 0.8151, 0.79], ["Ba", 0.2024, 0.974, 0.9389], ["Ba", 0.324, 0.4993, 0.9733], ["O", 0.9417, 0.679, 0.3633], ["Ba", 0.338, 0.7164, 0.7578]]}, "run_times": ["r²SCAN and HSE06 on the channel's crystal in our DFT code (8 atoms): 9 s on 16 vCPUs (AMD EPYC).", "melt and quench of the insulator on the channel with PET-MAD, 10 runs (224 atoms): 1,089 to 1,549 s each on 16 vCPUs (AMD EPYC).", "r²SCAN relaxation of the stack in our DFT code, 10 runs (224 atoms): 145 to 500 s each on 16 vCPUs (AMD EPYC, Intel Xeon).", "melt, quench and vibrations of the glass with PET-MAD, on its energy's gradient, 6 runs (90 atoms): 2,786 to 3,396 s each on 4 vCPUs (AMD EPYC).", "r²SCAN relaxation of the glass in our DFT code, 6 runs (90 atoms): 159 to 559 s each on 16 vCPUs (AMD EPYC).", "levels of the glass in our DFT code, once with HSE06 and twice with dielectric-dependent PBE0, 6 runs (90 atoms): 265 to 442 s each on 16 vCPUs (AMD EPYC)."]}